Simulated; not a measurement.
{"formula": "Ca2InGaO5", "space_group": "Cmc2_1", "property": "spin–orbit splittings at the band edges", "method": {"name": "r²SCAN with spin–orbit coupling", "program": "dft", "known_error": "In our tests on 11 semiconductors with no atom heavier than tellurium, r²SCAN's split-off energies were typically 5% under the measured ones (in Carrier and Wei, arXiv:cond-mat/0403409), while its gaps are usually too narrow, and its spin splittings have had only one test against measurement (Sakano et al., arXiv:1205.3005)."}, "notes": ["The bands, and so the gap, were made self-consistent with spin–orbit coupling, with no atom moved.", "Coordinates of k are in the reciprocal axes of the conventional cell.", "The remaining notes are on the crystal's structure and ground state.", "The gap in r²SCAN is typically 20 to 30% too narrow, by our tests."], "values": {"r²SCAN_gap_without_the_coupling_eV": 3.14, "r²SCAN_gap_with_the_coupling_eV": 3.13, "valence_top_at": "near k = (0.25, 0.42, 0)", "conduction_bottom_at": "Γ", "valence_spin_splitting_meV": 2, "conduction_spin_splitting_meV": 0, "conduction_spin_splitting_coefficient_α_eV_Å": "under 0.05"}, "structure": {"cell": {"a": 3.217, "b": 13.445, "c": 10.706}, "sites": [["Ca", "4a", 0, 0.1251, 0], ["Ca", "4a", 0, 0.1277, 0.4817], ["In", "4a", 0, 0.2356, 0.7271], ["Ga", "4a", 0, 0.4961, 0.2514], ["O", "4a", 0, 0.067, 0.7052], ["O", "4a", 0, 0.2738, 0.3634], ["O", "4a", 0, 0.284, 0.0894], ["O", "4a", 0, 0.3869, 0.664], ["O", "4a", 0, 0.4917, 0.9232]], "relaxed_in": "r²SCAN", "starting_structure": "a calculated one from the Alexandria database"}, "ground_state": {"method": "r²SCAN", "program": "dft", "energy_above_hull_meV_per_atom": 13, "magnetic_order": "none"}, "notes_on_the_results": {"notes": ["Without the coupling, neither edge is a threefold level that lies clear of the other bands, so no split-off energy is given.", "Spins at the valence edge: the band's two branches lie 2.3 meV apart. The edge is a valley away from the k-points at which time reversal makes them meet, so it has no linear coefficient.", "Spins at the conduction edge: the band's two branches lie within 1 meV of each other. Near Γ they have no splitting that is linear in k, or one with a coefficient under 0.05 eV Å. The fit gives about 0.011, which is too small to be resolved here."]}, "run_times": {"this_property": ["r²SCAN+SOC single point with band energies (18 atoms, 81 k-points, with a search for the band edges over many further k-points): 70 s on 16 vCPUs (AMD EPYC)."]}}